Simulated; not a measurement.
{"film": "amorphous In–Zn oxide (In:Zn = 1:1)", "defect": "one H in an oxygen vacancy", "method": "Plane-wave PAW DFT in VASP 6.6.1, with the potentials In_d, Ga_d_GW, Zn, O and H, at 450 eV, in a periodic amorphous cell of about 72 metal atoms, made self-consistent at the one k-point (¼, ¼, ¼). Each run begins with a rough one in PBEsol, which in a charged cell gives a BRMIX warning, as it starts from neutral atoms. Every run is a single point at a structure that r²SCAN relaxed in our DFT code, in a cell that a learned potential had quenched. A defect's structure is a minimum from a search about one site. It needn't be the lowest there, nor its charge the stable one. The cell has one defect for about 100 O, and a uniform background cancels any charge. Its O are matched to the perfect film's by the least movement, which also names any vacant site, and a distance from the defect is from the nearest of that site and its H. r²SCAN and LAK are meta-GGAs, and HSE06 is a screened hybrid. A quadrupole coupling, as NMR sees it, is C_Q = eQV_zz/h, where V_zz is the largest principal value in size of the electric field gradient at the nucleus, with the atoms at rest and no spin. η is that tensor's asymmetry, from 0 to 1, and near 1 the sign of C_Q means little. Q is 2.85783 for ²H, −25.58 for ¹⁷O, 772 for ¹¹⁵In, 107 for ⁷¹Ga and 122 for ⁶⁷Zn, in mb (Pyykkö, Mol. Phys. 116, 1328, 2018), the last good to 8%. The cores are frozen, so their polarisation is left out. The atoms described are any H, any hydroxyl's O, the nearest metal to any H on metal and, where electrons are trapped, the nearby metal or pair of metals whose spheres gain most s electrons in r²SCAN. Beside an H, those must also match the metals that hold the electrons in our DFT code. If that leaves no O or no metal, the most changed one is added, which is that within 4 Å whose 1s level the defect moves most, up or down. In, Ga and Zn count as bonded to O within 2.65, 2.35 and 2.5 Å, and to H within 2.45, 2.2 and 2.25, and H to O within 1.3.", "film's_making": "The film is modelled by 7 cubic, periodic and stoichiometric cells of 162 atoms, with no surface and no hydrogen of their own. A learned potential cooled each from a melt, at 10 K/ps from 1,900 to 700 K, at no pressure. 5 more of this film's cells were dropped for beginning to crystallise. r²SCAN relaxed the cells to zero pressure, though a cube keeps a shear stress of about 1 GPa, and aged them: it put a vacancy (neutral, and +2) or a proton at each O, or a hydride beside each metal atom, relaxed, undid that and relaxed again, and kept any form that was over 0.04 eV lower with no O–O or metal–metal bond. A wider search can still find lower ones. A sputtered or ALD film isn't made so, and its structure may differ.", "known_errors": "Against PySCF's r²SCAN with all electrons in 11 small molecules, the gradients at In, Ga and Zn were on average 10 to 12% too small with the usual potentials, and 2 to 4% with semicore ones, which free the next s and p shells. With either they were about 4% too small at O, and 3% too large at H. In four cells of amorphous InGaZnO₄, semicore potentials raised In's by 10%, Ga's by 9% and Zn's by 4%. No value here is corrected for that. In five defects' cells with the usual potentials, a cutoff of 600 eV or four k-points moved an element's in r²SCAN by under 1% on average. No larger cell was tried, and no second code has repeated a film.", "lab_check": "Against seven measured couplings of Zn, Ga and O in crystalline oxides and hydroxides, r²SCAN's median miss was 20%, which misses our bar of 15%, LAK's 20% and HSE06's 18%. r²SCAN's were 20 to 26% too small at three Ga, 43% at the one Zn, and up to 17% too large at three O. With semicore potentials, which we tried afterwards, its median miss was 18%. We found none at In or H, or in a film.", "series": "Quadrupole couplings: single H atoms in oxygen vacancies in amorphous In–Zn oxide (In:Zn = 1:1)", "cell": {"name": "cell 1, site 97", "atoms_with_no_defect": "In36 Zn36 O90", "side_Å": 12.82, "film's_density_g/cm³": 6.32}, "charge": "+1", "hydrogen_is": "H on metal", "metals_about_the_vacant_site_in_the_perfect_film": "In3Zn", "atoms_within_4_Å_of_the_defect_or_described_below,_by_their_numbers_in_this_cell,_xyz_in_Å": "the vacant site: -2.29 1.39 -3.22; H 161: 0.00 0.00 0.00; O 77: -1.98 2.58 -4.16; In 21: -0.26 -1.71 -0.32; O 158: -1.30 0.33 -2.15; In 16: -0.62 0.60 -4.10; In 28: -3.17 -0.61 -2.49; O 151: 1.11 1.93 0.87; O 159: -4.66 0.88 -3.35; In 34: 0.83 1.91 -1.26; In 32: -4.13 2.78 -4.22; Zn 57: -2.01 1.36 -0.63; Zn 51: -1.79 3.87 -2.66; O 115: -2.48 -0.99 -4.51; Zn 37: -0.43 1.68 2.22; O 117: 2.62 0.49 -0.95; O 90: -0.75 -2.38 1.61; O 102: -1.15 3.11 -1.03; O 160: -3.80 0.50 -0.65; O 78: 0.76 2.01 -3.28; O 72: 1.73 -2.72 0.15; O 79: -2.17 2.04 1.27; Zn 71: -1.28 2.78 -5.96; Zn 38: 2.83 -1.41 -0.77; O 140: -2.40 -2.00 -0.97; O 142: -1.09 0.84 -6.22; O 82: -0.34 0.22 3.38; O 80: -3.66 4.53 -3.03; Zn 42: 3.04 1.45 0.85; In 10: -3.19 -0.01 -6.29; Zn 55: -5.34 1.56 -1.40; O 106: -3.70 2.09 6.38; O 81: -0.05 -3.05 -1.99; In 20: -1.81 -1.21 3.13; Zn 43: -3.68 -1.39 0.35; O 92: -3.41 -0.43 1.99", "nuclei": [{"nucleus": "²H of atom 161", "is": "an H on metal", "neighbours_(and_how_many_O_each_metal_has)": "In at 1.76 Å (4 O), In at 2.44 Å (5 O); nearest O at 2.39 and 2.53 Å", "C_Q_MHz": {"r²SCAN": 0.058, "LAK": 0.061, "HSE06": 0.059}, "η": {"r²SCAN": 0.06, "LAK": 0.06, "HSE06": 0.07}}, {"nucleus": "¹⁷O of atom 78", "is": "the most changed O within 4 Å", "neighbours_(and_how_many_O_each_metal_has)": "In at 2.03 Å (5 O), In at 2.07 Å (6 O), In at 2.14 Å (6 O)", "from_the_defect_Å": 3.11, "in_the_perfect_film": "In at 2.13 Å (6 O), In at 2.15 Å (6 O), In at 2.18 Å (5 O), Zn at 2.19 Å (4 O)", "moved_from_there_Å": 0.22, "in_the_perfect_film_in_r²SCAN": {"C_Q_MHz": 2.92, "η": 0.22}, "C_Q_MHz": {"r²SCAN": 5.33, "LAK": 4.88, "HSE06": 5.63}, "η": {"r²SCAN": 0.55, "LAK": 0.59, "HSE06": 0.53}}, {"nucleus": "¹¹⁵In of atom 21", "is": "the nearest metal to an H on metal", "neighbours": "O at 2.11, 2.15, 2.26 and 2.28 Å; H at 1.76 Å; nearest metal Zn at 3.00 Å", "from_the_defect_Å": 1.76, "in_the_perfect_film": "O at 2.05, 2.09, 2.15, 2.19 and 2.28 Å; nearest metal Zn at 2.96 Å", "moved_from_there_Å": 0.08, "in_the_perfect_film_in_r²SCAN": {"C_Q_MHz": 185, "η": 0.68}, "C_Q_MHz": {"r²SCAN": -259, "LAK": -256, "HSE06": -269}, "η": {"r²SCAN": 0.51, "LAK": 0.52, "HSE06": 0.5}}], "other_atoms_within_4_Å": {"columns": "the atom (and its neighbours), its distance from the defect in Å, C_Q in MHz in the perfect film in r²SCAN, the same here in r²SCAN, LAK and HSE06, and η here in r²SCAN", "rows": ["O 77 (In2Zn2, was Zn4) 1.55 -1.94 -1.91 -1.80 -2.02 0.34", "O 158 (In2Zn) 1.80 3.47 4.14 3.87 4.39 0.52", "In 16 (6 O, was 5 O) 2.04 -296 -154 -153 -162 0.83", "In 28 (6 O) 2.30 93 152 151 159 0.97", "O 151 (In2Zn2) 2.39 -1.38 1.21 1.15 1.17 0.67", "O 159 (In3Zn) 2.43 -2.20 -2.64 -2.48 -2.83 0.67", "In 34 (5 O and 1 H, was 6 O) 2.44 179 -356 -354 -376 0.48", "In 32 (5 O) 2.51 -210 198 197 207 0.74", "Zn 57 (4 O) 2.51 25.4 40.2 40.9 40.4 0.06", "Zn 51 (4 O) 2.60 -33.8 -18.2 -18.5 -18.9 0.97", "O 115 (In3Zn) 2.71 -2.39 3.20 3.00 3.31 0.74", "Zn 37 (4 O) 2.81 -21.1 -20.6 -20.7 -21.4 0.59", "O 117 (In2Zn2) 2.83 -2.32 -2.36 -2.19 -2.47 0.61", "O 90 (In3Zn) 2.97 -2.11 1.46 1.35 1.61 0.84", "O 102 (In2Zn2) 3.02 -1.87 -2.12 -2.04 -2.20 0.77", "O 160 (In2Zn3) 3.11 1.30 0.70 0.70 0.76 0.65", "O 72 (In3Zn) 3.23 2.74 2.19 2.15 2.23 0.86", "O 79 (In2Zn2) 3.23 -2.25 -2.14 -2.06 -2.22 0.88", "Zn 71 (4 O, was 5 O) 3.23 21.7 -21.0 -21.4 -22.0 0.79", "Zn 38 (4 O) 3.26 -18.1 -19.7 -19.9 -20.6 0.52", "O 140 (In2Zn2) 3.27 2.61 2.63 2.48 2.72 0.33", "O 142 (In2Zn2) 3.27 1.22 1.77 1.67 1.83 0.97", "O 82 (InZn2) 3.40 3.89 3.26 2.84 3.52 0.19", "O 80 (In2Zn2, was In2Zn) 3.44 3.99 -2.24 -2.18 -2.34 0.76", "Zn 42 (4 O) 3.47 24.1 21.8 22.5 22.3 0.48", "In 10 (5 O) 3.49 -180 -162 -161 -173 0.77", "Zn 55 (5 O) 3.56 12.8 -10.7 -11.0 -11.0 0.96", "O 106 (In3Zn, was In2Zn2) 3.58 -1.41 -1.21 -1.17 -1.29 0.85", "O 81 (In3Zn) 3.64 1.80 2.00 1.83 2.11 0.53", "In 20 (6 O) 3.81 -69 -94 -94 -100 0.33", "Zn 43 (4 O) 3.95 32.9 33.0 33.5 33.4 0.20", "O 92 (In2Zn2) 3.97 2.80 2.75 2.58 2.89 0.54"]}, "run_times": ["r²SCAN ground state, with core levels and field gradients, in VASP, 2 runs (162 atoms): 460 to 546 s each on 16 vCPUs (AMD EPYC, Intel Xeon).", "LAK ground state, with core levels and field gradients, in VASP (162 atoms): 746 s on 16 vCPUs (Intel Xeon).", "HSE06 ground state, with core levels and field gradients, in VASP (162 atoms): 1,862 s on 16 vCPUs (AMD EPYC)."]}